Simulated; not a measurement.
{"series": "Fluorite oxides with 2 Tm on cation sites and 1 anion vacancy, in a cell of 32 formula units, stress-free", "what_changes": "the host", "about": "These values are gathered from the members' own records, and the series may have further members that aren't given here. A pair of members is compared in the methods that have both. The methods disagree on it if two put it in opposite orders, each by more than any stated margin, and it's otherwise too close to tell if one is within that margin. Signs are counted likewise. A percentage is null where the mean size is within the margin. Agreement between methods doesn't show that they're right.", "quantities": [{"quantity": "the monoclinic (P2₁/c) phase's energy over the polar phase's, in meV per formula unit", "methods_and_checks": ["DFT, from structures that the learned potential PET-MAD proposed. Each semilocal functional has its own relaxations, and any other method is a single point on those of r²SCAN+rVV10. The nearest checks against measurements follow, for r²SCAN+rVV10. The tetragonal phase's energy over the monoclinic's at 0 K, against the heats of that change in hot HfO2 and ZrO2: 28% too high on 2 values (mark 30%); the change is 98% off. This missed our marks. Whether the dopants with which one lab found a high remanent polarisation (Y, La, Sr, Ba, Nd, Sm and Er) favour polar over monoclinic HfO2, at 6.25%, more than those with a low one (Al, Ga, In, Mg, Co and Ni): 42 of 42 pairs go the right way. This met our marks. The order within either group wasn't tested. Which way HfO2's phases move with more Y, Sr, Ba, Mg or Ce, against experiment: 5 of 6 go the right way. This met our marks. The wrong one is Mg's."], "members": [{"member": "Hf0.5Zr0.5O2", "r²SCAN+rVV10": -30.2, "r²SCAN": -47.8, "PBEsol": -47.7, "LDA": -34.3, "HSE06": -59.6}, {"member": "HfO2", "r²SCAN+rVV10": -36.1, "r²SCAN": -52.8, "PBEsol": -52.1, "LDA": -41.0, "HSE06": -61.0}, {"member": "ZrO2", "r²SCAN+rVV10": -27.4, "r²SCAN": -42.9, "PBEsol": -44.9, "LDA": -32.0, "HSE06": -54.4}], "agreement": {"margin": 2.0, "all methods": {"on_each_member's_sign": {"agree": 3, "disagree": 0}, "on_each_pair's_order": {"agree": 2, "disagree": 0, "too_close_to_tell": 1}}, "r²SCAN against r²SCAN+rVV10": {"on_each_member's_sign": {"agree": 3, "disagree": 0}, "on_each_pair's_order": {"agree": 3, "disagree": 0}, "mean_difference": -16.6, "mean_absolute_difference_as_percent_of_the_mean_size": 53.1, "mean_absolute_difference_in_changes_between_members_as_percent_of_their_mean_size": 24.1}, "PBEsol against r²SCAN+rVV10": {"on_each_member's_sign": {"agree": 3, "disagree": 0}, "on_each_pair's_order": {"agree": 3, "disagree": 0}, "mean_difference": -17.0, "mean_absolute_difference_as_percent_of_the_mean_size": 54.4, "mean_absolute_difference_in_changes_between_members_as_percent_of_their_mean_size": 17.2}, "LDA against r²SCAN+rVV10": {"on_each_member's_sign": {"agree": 3, "disagree": 0}, "on_each_pair's_order": {"agree": 3, "disagree": 0}, "mean_difference": -4.53, "mean_absolute_difference_as_percent_of_the_mean_size": 14.5, "mean_absolute_difference_in_changes_between_members_as_percent_of_their_mean_size": 9.2}, "HSE06 against r²SCAN+rVV10": {"on_each_member's_sign": {"agree": 3, "disagree": 0}, "on_each_pair's_order": {"agree": 2, "disagree": 0, "too_close_to_tell": 1}, "mean_difference": -27.1, "mean_absolute_difference_as_percent_of_the_mean_size": 86.8, "mean_absolute_difference_in_changes_between_members_as_percent_of_their_mean_size": 51.7}}}, {"quantity": "the tetragonal (P4₂/nmc) phase's energy over the polar phase's, in meV per formula unit", "methods_and_checks": ["DFT, from structures that the learned potential PET-MAD proposed. Each semilocal functional has its own relaxations, and any other method is a single point on those of r²SCAN+rVV10. The nearest checks against measurements follow, for r²SCAN+rVV10. The tetragonal phase's energy over the monoclinic's at 0 K, against the heats of that change in hot HfO2 and ZrO2: 28% too high on 2 values (mark 30%); the change is 98% off. This missed our marks. Whether the dopants with which one lab found a high remanent polarisation (Y, La, Sr, Ba, Nd, Sm and Er) favour polar over monoclinic HfO2, at 6.25%, more than those with a low one (Al, Ga, In, Mg, Co and Ni): 42 of 42 pairs go the right way. This met our marks. The order within either group wasn't tested. Which way HfO2's phases move with more Y, Sr, Ba, Mg or Ce, against experiment: 5 of 6 go the right way. This met our marks. The wrong one is Mg's."], "members": [{"member": "Hf0.5Zr0.5O2", "r²SCAN+rVV10": 20.5, "r²SCAN": 26.3, "PBEsol": 19.6, "LDA": 3.5, "HSE06": 23.8}, {"member": "HfO2", "note": "Its own record lists a doubt. Of the Hf and Zr that could have eight bonds in the tetragonal cell, fewer keep them in r²SCAN (53%) than in r²SCAN+rVV10 (99%). So that cell has distorted there, and part of the difference between the functionals is one of structure.", "r²SCAN+rVV10": 42.2, "PBEsol": 39.2, "LDA": 27.6, "HSE06": 40.4}, {"member": "ZrO2", "r²SCAN+rVV10": -1.7, "r²SCAN": 5.1, "PBEsol": -1.0, "LDA": -21.1, "HSE06": 5.4}]}, {"quantity": "the polar phase's gap, in eV", "methods_and_checks": ["DFT, from structures that the learned potential PET-MAD proposed. Each semilocal functional has its own relaxations, and any other method is a single point on those of r²SCAN+rVV10. The gap counts a defect's level. The nearest checks against measurements follow. The HSE06 gap, against a film of Hf0.5Zr0.5O2: 6% too high on 1 value (mark 10%). This met our marks."], "members": [{"member": "Hf0.5Zr0.5O2", "r²SCAN+rVV10": 3.79, "r²SCAN": 3.86, "PBEsol": 3.39, "LDA": 3.35, "HSE06": 4.91}, {"member": "HfO2", "r²SCAN+rVV10": 3.81, "r²SCAN": 3.9, "PBEsol": 3.42, "LDA": 3.37, "HSE06": 4.94}, {"member": "ZrO2", "r²SCAN+rVV10": 3.73, "r²SCAN": 3.8, "PBEsol": 3.34, "LDA": 3.31, "HSE06": 4.84}], "agreement": {"margin": 0.03, "all methods": {"on_each_member's_sign": {"agree": 3, "disagree": 0}, "on_each_pair's_order": {"agree": 2, "disagree": 0, "too_close_to_tell": 1}}, "r²SCAN against r²SCAN+rVV10": {"on_each_member's_sign": {"agree": 3, "disagree": 0}, "on_each_pair's_order": {"agree": 2, "disagree": 0, "too_close_to_tell": 1}, "mean_difference": 0.0767, "mean_absolute_difference_as_percent_of_the_mean_size": 2.0, "mean_absolute_difference_in_changes_between_members_as_percent_of_their_mean_size": 25.0}, "PBEsol against r²SCAN+rVV10": {"on_each_member's_sign": {"agree": 3, "disagree": 0}, "on_each_pair's_order": {"agree": 2, "disagree": 0, "too_close_to_tell": 1}, "mean_difference": -0.393, "mean_absolute_difference_as_percent_of_the_mean_size": 10.4, "mean_absolute_difference_in_changes_between_members_as_percent_of_their_mean_size": 12.5}, "LDA against r²SCAN+rVV10": {"on_each_member's_sign": {"agree": 3, "disagree": 0}, "on_each_pair's_order": {"agree": 2, "disagree": 0, "too_close_to_tell": 1}, "mean_difference": -0.433, "mean_absolute_difference_as_percent_of_the_mean_size": 11.5, "mean_absolute_difference_in_changes_between_members_as_percent_of_their_mean_size": 25.0}, "HSE06 against r²SCAN+rVV10": {"on_each_member's_sign": {"agree": 3, "disagree": 0}, "on_each_pair's_order": {"agree": 2, "disagree": 0, "too_close_to_tell": 1}, "mean_difference": 1.12, "mean_absolute_difference_as_percent_of_the_mean_size": 29.7, "mean_absolute_difference_in_changes_between_members_as_percent_of_their_mean_size": 25.0}}}, {"quantity": "the barrier to uniform reversal by the tetragonal structure, in meV per formula unit", "methods_and_checks": ["DFT, from structures that the learned potential PET-MAD proposed. Each semilocal functional has its own relaxations, and any other method is a single point on those of r²SCAN+rVV10. A barrier is its top over the starting state, so it leaves out the larger climb from any lower structure on the way. Barriers have no measured values. The nearest checks against measurements follow, for r²SCAN+rVV10. The steepest slope of a uniform reversal's energy against its polarisation, on the route where it's least, against the coercive fields along c of (111) HfO2 films with Ce, Y or Zr: 7.7 times as large on 5 values (mark 50%). This missed our marks. Films switch by nuclei and moving walls."], "members": [{"member": "Hf0.5Zr0.5O2", "r²SCAN+rVV10": 45.4, "r²SCAN": 46.8, "PBEsol": 43.3, "LDA": 39.2, "HSE06": 44.1}, {"member": "HfO2", "r²SCAN+rVV10": 66.0, "r²SCAN": 70.3, "PBEsol": 61.7, "LDA": 60.4, "HSE06": 60.6}, {"member": "ZrO2", "r²SCAN+rVV10": 30.0, "r²SCAN": 30.1, "PBEsol": 29.8, "LDA": 25.6, "HSE06": 30.3}], "agreement": {"margin": 2.0, "all methods": {"on_each_member's_sign": {"agree": 3, "disagree": 0}, "on_each_pair's_order": {"agree": 3, "disagree": 0}}, "r²SCAN against r²SCAN+rVV10": {"on_each_member's_sign": {"agree": 3, "disagree": 0}, "on_each_pair's_order": {"agree": 3, "disagree": 0}, "mean_difference": 1.93, "mean_absolute_difference_as_percent_of_the_mean_size": 4.1, "mean_absolute_difference_in_changes_between_members_as_percent_of_their_mean_size": 11.7}, "PBEsol against r²SCAN+rVV10": {"on_each_member's_sign": {"agree": 3, "disagree": 0}, "on_each_pair's_order": {"agree": 3, "disagree": 0}, "mean_difference": -2.2, "mean_absolute_difference_as_percent_of_the_mean_size": 4.7, "mean_absolute_difference_in_changes_between_members_as_percent_of_their_mean_size": 11.4}, "LDA against r²SCAN+rVV10": {"on_each_member's_sign": {"agree": 3, "disagree": 0}, "on_each_pair's_order": {"agree": 3, "disagree": 0}, "mean_difference": -5.4, "mean_absolute_difference_as_percent_of_the_mean_size": 11.5, "mean_absolute_difference_in_changes_between_members_as_percent_of_their_mean_size": 5.0}, "HSE06 against r²SCAN+rVV10": {"on_each_member's_sign": {"agree": 3, "disagree": 0}, "on_each_pair's_order": {"agree": 3, "disagree": 0}, "mean_difference": -2.13, "mean_absolute_difference_as_percent_of_the_mean_size": 5.0, "mean_absolute_difference_in_changes_between_members_as_percent_of_their_mean_size": 15.8}}}, {"quantity": "the barrier to uniform reversal across the cation planes, in meV per formula unit", "methods_and_checks": ["DFT, from structures that the learned potential PET-MAD proposed. Each semilocal functional has its own relaxations, and any other method is a single point on those of r²SCAN+rVV10. A barrier is its top over the starting state, so it leaves out the larger climb from any lower structure on the way. Barriers have no measured values. The nearest checks against measurements follow, for r²SCAN+rVV10. The steepest slope of a uniform reversal's energy against its polarisation, on the route where it's least, against the coercive fields along c of (111) HfO2 films with Ce, Y or Zr: 7.7 times as large on 5 values (mark 50%). This missed our marks. Films switch by nuclei and moving walls."], "members": [{"member": "Hf0.5Zr0.5O2", "r²SCAN+rVV10": 148.5, "r²SCAN": 160.3, "PBEsol": 150.6, "LDA": 148.1, "HSE06": 178.7}, {"member": "HfO2", "r²SCAN+rVV10": 166.0, "r²SCAN": 178.1, "PBEsol": 166.6, "LDA": 164.0, "HSE06": 194.9}, {"member": "ZrO2", "r²SCAN+rVV10": 134.1, "r²SCAN": 146.0, "PBEsol": 137.7, "LDA": 135.3, "HSE06": 166.3}], "agreement": {"margin": 2.0, "all methods": {"on_each_member's_sign": {"agree": 3, "disagree": 0}, "on_each_pair's_order": {"agree": 3, "disagree": 0}}, "r²SCAN against r²SCAN+rVV10": {"on_each_member's_sign": {"agree": 3, "disagree": 0}, "on_each_pair's_order": {"agree": 3, "disagree": 0}, "mean_difference": 11.9, "mean_absolute_difference_as_percent_of_the_mean_size": 8.0, "mean_absolute_difference_in_changes_between_members_as_percent_of_their_mean_size": 0.9}, "PBEsol against r²SCAN+rVV10": {"on_each_member's_sign": {"agree": 3, "disagree": 0}, "on_each_pair's_order": {"agree": 3, "disagree": 0}, "mean_difference": 2.1, "mean_absolute_difference_as_percent_of_the_mean_size": 1.4, "mean_absolute_difference_in_changes_between_members_as_percent_of_their_mean_size": 9.4}, "LDA against r²SCAN+rVV10": {"on_each_member's_sign": {"agree": 3, "disagree": 0}, "on_each_pair's_order": {"agree": 3, "disagree": 0}, "mean_difference": -0.4, "mean_absolute_difference_as_percent_of_the_mean_size": 0.8, "mean_absolute_difference_in_changes_between_members_as_percent_of_their_mean_size": 10.0}, "HSE06 against r²SCAN+rVV10": {"on_each_member's_sign": {"agree": 3, "disagree": 0}, "on_each_pair's_order": {"agree": 3, "disagree": 0}, "mean_difference": 30.4, "mean_absolute_difference_as_percent_of_the_mean_size": 20.4, "mean_absolute_difference_in_changes_between_members_as_percent_of_their_mean_size": 10.3}}}, {"quantity": "the barrier on the lowest free path found, in meV per formula unit", "methods_and_checks": ["DFT, from structures that the learned potential PET-MAD proposed. Each semilocal functional has its own relaxations, and any other method is a single point on those of r²SCAN+rVV10. A barrier is its top over the starting state, so it leaves out the larger climb from any lower structure on the way. On a free path the rows of atoms needn't reverse in step, so its barrier depends on the cell's size. The main method is r²SCAN+rVV10. The other methods have only the saddle that is highest in the main one. Barriers have no measured values. The nearest checks against measurements follow, for r²SCAN+rVV10. The steepest slope of a uniform reversal's energy against its polarisation, on the route where it's least, against the coercive fields along c of (111) HfO2 films with Ce, Y or Zr: 7.7 times as large on 5 values (mark 50%). This missed our marks. Films switch by nuclei and moving walls."], "members": [{"member": "Hf0.5Zr0.5O2", "r²SCAN+rVV10": 40.5, "r²SCAN": 41.1, "PBEsol": 38.4, "LDA": 33.9, "HSE06": 39.2}, {"member": "HfO2", "r²SCAN+rVV10": 52.4, "r²SCAN": 56.8, "PBEsol": 51.5, "LDA": 50.7, "HSE06": 62.1}, {"member": "ZrO2", "r²SCAN+rVV10": 26.8, "r²SCAN": 27.3, "PBEsol": 26.5, "LDA": 21.7, "HSE06": 27.3}], "agreement": {"margin": 2.0, "all methods": {"on_each_member's_sign": {"agree": 3, "disagree": 0}, "on_each_pair's_order": {"agree": 3, "disagree": 0}}, "r²SCAN against r²SCAN+rVV10": {"on_each_member's_sign": {"agree": 3, "disagree": 0}, "on_each_pair's_order": {"agree": 3, "disagree": 0}, "mean_difference": 1.83, "mean_absolute_difference_as_percent_of_the_mean_size": 4.6, "mean_absolute_difference_in_changes_between_members_as_percent_of_their_mean_size": 15.2}, "PBEsol against r²SCAN+rVV10": {"on_each_member's_sign": {"agree": 3, "disagree": 0}, "on_each_pair's_order": {"agree": 3, "disagree": 0}, "mean_difference": -1.1, "mean_absolute_difference_as_percent_of_the_mean_size": 2.8, "mean_absolute_difference_in_changes_between_members_as_percent_of_their_mean_size": 7.0}, "LDA against r²SCAN+rVV10": {"on_each_member's_sign": {"agree": 3, "disagree": 0}, "on_each_pair's_order": {"agree": 3, "disagree": 0}, "mean_difference": -4.47, "mean_absolute_difference_as_percent_of_the_mean_size": 11.2, "mean_absolute_difference_in_changes_between_members_as_percent_of_their_mean_size": 19.1}, "HSE06 against r²SCAN+rVV10": {"on_each_member's_sign": {"agree": 3, "disagree": 0}, "on_each_pair's_order": {"agree": 3, "disagree": 0}, "mean_difference": 2.97, "mean_absolute_difference_as_percent_of_the_mean_size": 9.6, "mean_absolute_difference_in_changes_between_members_as_percent_of_their_mean_size": 43.0}}}, {"quantity": "the polarisation that reverses by the tetragonal structure, in μC/cm²", "methods_and_checks": ["DFT, from structures that the learned potential PET-MAD proposed. Each semilocal functional has its own relaxations, and any other method is a single point on those of r²SCAN+rVV10. The nearest checks against measurements follow, for r²SCAN+rVV10. The polarisation by the tetragonal route, against spontaneous ones inferred from Y-doped HfO2 films: 12% off on 3 values (mark 20%). This met our marks. That polarisation, against √3 times the remanent one of (111) HfO2 films with Ce, Y or Zr: 2.1 times as large on 5 values (mark 20%); the changes are 46% off; 2 of 2 go the right way. This missed our marks. A remanent value counts only the part of a film that is polar and switches."], "members": [{"member": "Hf0.5Zr0.5O2", "r²SCAN+rVV10": 49.3, "r²SCAN": 47.6, "PBEsol": 49.8, "LDA": 51.6}, {"member": "HfO2", "r²SCAN+rVV10": 49.6, "r²SCAN": 47.9, "PBEsol": 49.9, "LDA": 52.1}, {"member": "ZrO2", "r²SCAN+rVV10": 48.5, "r²SCAN": 46.7, "PBEsol": 49.3, "LDA": 50.8}], "agreement": {"margin": 0.3, "all methods": {"on_each_member's_sign": {"agree": 3, "disagree": 0}, "on_each_pair's_order": {"agree": 2, "disagree": 0, "too_close_to_tell": 1}}, "r²SCAN against r²SCAN+rVV10": {"on_each_member's_sign": {"agree": 3, "disagree": 0}, "on_each_pair's_order": {"agree": 2, "disagree": 0, "too_close_to_tell": 1}, "mean_difference": -1.73, "mean_absolute_difference_as_percent_of_the_mean_size": 3.5, "mean_absolute_difference_in_changes_between_members_as_percent_of_their_mean_size": 9.1}, "PBEsol against r²SCAN+rVV10": {"on_each_member's_sign": {"agree": 3, "disagree": 0}, "on_each_pair's_order": {"agree": 2, "disagree": 0, "too_close_to_tell": 1}, "mean_difference": 0.533, "mean_absolute_difference_as_percent_of_the_mean_size": 1.1, "mean_absolute_difference_in_changes_between_members_as_percent_of_their_mean_size": 45.5}, "LDA against r²SCAN+rVV10": {"on_each_member's_sign": {"agree": 3, "disagree": 0}, "on_each_pair's_order": {"agree": 2, "disagree": 0, "too_close_to_tell": 1}, "mean_difference": 2.37, "mean_absolute_difference_as_percent_of_the_mean_size": 4.8, "mean_absolute_difference_in_changes_between_members_as_percent_of_their_mean_size": 18.2}}}, {"quantity": "the polarisation that reverses across the cation planes, in μC/cm²", "methods_and_checks": ["DFT, from structures that the learned potential PET-MAD proposed. Each semilocal functional has its own relaxations, and any other method is a single point on those of r²SCAN+rVV10. The nearest checks against measurements follow, for r²SCAN+rVV10. The polarisation by the tetragonal route, against spontaneous ones inferred from Y-doped HfO2 films: 12% off on 3 values (mark 20%). This met our marks. That polarisation, against √3 times the remanent one of (111) HfO2 films with Ce, Y or Zr: 2.1 times as large on 5 values (mark 20%); the changes are 46% off; 2 of 2 go the right way. This missed our marks. A remanent value counts only the part of a film that is polar and switches."], "members": [{"member": "Hf0.5Zr0.5O2", "r²SCAN+rVV10": 66.4, "r²SCAN": 67.6, "PBEsol": 66.3, "LDA": 66.3}, {"member": "HfO2", "r²SCAN+rVV10": 67.2, "r²SCAN": 68.4, "PBEsol": 67.0, "LDA": 66.9}, {"member": "ZrO2", "r²SCAN+rVV10": 66.5, "r²SCAN": 67.7, "PBEsol": 66.3, "LDA": 66.6}], "agreement": {"margin": 0.3, "all methods": {"on_each_member's_sign": {"agree": 3, "disagree": 0}, "on_each_pair's_order": {"agree": 1, "disagree": 0, "too_close_to_tell": 2}}, "r²SCAN against r²SCAN+rVV10": {"on_each_member's_sign": {"agree": 3, "disagree": 0}, "on_each_pair's_order": {"agree": 2, "disagree": 0, "too_close_to_tell": 1}, "mean_difference": 1.2, "mean_absolute_difference_as_percent_of_the_mean_size": 1.8, "mean_absolute_difference_in_changes_between_members_as_percent_of_their_mean_size": 0.0}, "PBEsol against r²SCAN+rVV10": {"on_each_member's_sign": {"agree": 3, "disagree": 0}, "on_each_pair's_order": {"agree": 2, "disagree": 0, "too_close_to_tell": 1}, "mean_difference": -0.167, "mean_absolute_difference_as_percent_of_the_mean_size": 0.2, "mean_absolute_difference_in_changes_between_members_as_percent_of_their_mean_size": 12.5}, "LDA against r²SCAN+rVV10": {"on_each_member's_sign": {"agree": 3, "disagree": 0}, "on_each_pair's_order": {"agree": 1, "disagree": 0, "too_close_to_tell": 2}, "mean_difference": -0.1, "mean_absolute_difference_as_percent_of_the_mean_size": 0.2, "mean_absolute_difference_in_changes_between_members_as_percent_of_their_mean_size": 50.0}}}]}